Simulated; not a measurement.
{"formula": "RuSnSb6", "space_group": "C2/m", "property": "Bader charges", "method": {"name": "r²SCAN+rVV10, with Bader's analysis of the density", "program": "our DFT code", "known_error": "In our tests on over 100 crystals, our DFT code's and VASP's mean charges of an element differed by 0.01 e in the median, and by about 0.3 e at most, in perchlorates, where our DFT code's match a calculation with all the electrons."}, "notes": ["Sites are numbered by element in the order of the structure's list, and are given only where an element's atoms differ by 0.05 e or more.", "A Bader charge is not an oxidation state: in a salt it's usually smaller, and in an alloy it also counts how the atoms share the space.", "Our own script averages the atoms' charges, and gives any maximum of the density on a bond between two like atoms of a non-metal or metalloid to those atoms.", "Electrons between the atoms, as in an electride, count as an atom's unless the density has a maximum there.", "The values leave out spin–orbit coupling."], "values": {"mean_charges_e": {"Ru": -0.46, "Sn": 0.42, "Sb": 0.01}, "charges_of_unlike_sites_e": {"Sb1": -0.22, "Sb2": 0.24, "Sb3": 0.01, "Sb4": -0.01}, "mean_basin_volumes_Å3": {"Ru": 20.0, "Sn": 25.0, "Sb": 30.1}}, "structure": {"cell": {"a": 13.707, "b": 9.569, "c": 9.778, "beta": 134.4}, "sites": [["Ru", "4e", 0.25, 0.25, 0], ["Sn", "4f", 0.25, 0.25, 0.5], ["Sb", "4i", 0.1293, 0, 0.2634], ["Sb", "4i", 0.1777, 0, 0.0213], ["Sb", "8j", 0.0212, 0.3509, 0.8717], ["Sb", "8j", 0.1452, 0.153, 0.6681]], "relaxed_in": "r²SCAN+rVV10", "starting_structure": "a calculated one from the Alexandria database"}, "ground_state": {"method": "r²SCAN+rVV10", "program": "our DFT code", "energy_above_hull_meV_per_atom": 96, "magnetic_order": "none"}, "run_times": {"this_property": ["Our DFT code, r²SCAN+rVV10 single point with Bader charges (16 atoms, 192 k-points): 35 s on 16 vCPUs (Intel Xeon)."]}}